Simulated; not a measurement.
{"property": "how strain changes a hop's barrier", "host": "silicon", "formula": "Si", "defect": "an interstitial vanadium", "symbol": "V_i", "method": "Plane-wave PAW DFT, in a supercell of 256 sites with one k-point away from Γ, Gaussian smearing of 0.01 eV and no symmetry, at 0 K and without vibrations, dispersion or spin–orbit coupling. The starts are the lowest form and the highest saddle of the lowest path for long-range travel that a search with elastic bands had found in r²SCAN, without strain and with an older build. r²SCAN relaxed the atoms to 0.005 eV/Å without strain, and to 0.01 at each strain of the series. The saddle, to twice those forces, came from a minimum-mode search that tested its curvature and order once but not its ends, and was mostly followed by relaxations across that mode and our own Newton steps along it. HSE06 and PBEsol each moved the atoms again, without strain. Each method has its own lattice and elastic constants, and its cutoff's middle is 450 eV in r²SCAN, 390 eV in HSE06 and 390 eV in PBEsol. Each relaxed cell was searched for lower electronic states, with an open shell's net spin held. A strained one starts from the unstrained structure and magnetic order, so another form may come lower under strain. Dipoles come from the stress less the perfect supercell's, averaged over the defect's own symmetry. Charged formation energies have Kumagai and Oba's correction, with r²SCAN's static permittivity and its slope in the strain. Their dipoles take the band edge's own slope, in place of the program's estimated offset. A barrier is a plain difference of energies.", "known_error": "This kind missed its check against measurements. The main methods missed five measured migration volumes, all small, by 93% of their mean size on average. Only one was in a host with a gap, germanium, where r²SCAN has the right sign but over twice the size. No saddle's anisotropy was checked. A migration volume can depend on the supercell's size, mostly in oxides and Ge. In r²SCAN a larger supercell changed 13 of 77 migration volumes by over 10% and 0.5 Å³, with a median of 19% among those. Ten of them were among the 32 in oxides, and two among the five in Ge.", "definitions": "Strain and stress are positive in tension. The conventional cell's a lies along x and its b in the plane of x and y, and tensors are listed as xx, yy, zz, yz, xz and xy. The elastic dipole is minus the formation energy's slope in the strain, with the atoms' chemical potentials fixed. The relaxation volume is that energy's slope in the pressure, where 1 Å³ is 6.24 meV/GPa. It's the crystal's change of volume at a fixed number of sites. An atom's listed neighbours are only its nearest, and may leave out bonds that are over about a tenth longer. A charged defect's values depend on where its electrons go, and have the Fermi level tied to the valence band's top unless they name the conduction band. Where a strain splits either edge, dipoles and slopes take its mean. The barrier is the saddle's energy over the lowest form's, which needn't lie beside it, and leaves out the defect's formation. The migration dipole is the saddle's less the mean over the lowest form's orientations, and a positive migration volume means that pressure raises the barrier. Under biaxial strain the crystal is a film on the named plane with a free face, and under uniaxial stress a bar along the named direction with free sides, both by linear elasticity. Slopes are for the printed orientation under each equivalent plane or direction. The series takes at each sign the one that lowers the energy most, as if the defect could turn, and does so for the form and the saddle separately, so it gives the easiest copy of this hop, which needn't be enough for long-range travel. The barrier's slopes hold only while a strain splits the lowest form's orientations by less than kT.", "notes": ["This charge needn't be the stable one at a given Fermi level."], "host_crystal": {"space_group": "Fd-3m", "a_b_c_Å": {"r²SCAN": [5.444, 5.444, 5.444], "HSE06": [5.439, 5.439, 5.439], "PBEsol": [5.432, 5.432, 5.432]}, "volume_per_atom_Å3": {"r²SCAN": 20.17, "HSE06": 20.11, "PBEsol": 20.04}, "bulk_modulus_GPa": {"r²SCAN": 97, "HSE06": 98, "PBEsol": 94}, "elastic_constants_in_r²SCAN_GPa": {"C11": 168, "C12": 61, "C44": 81}, "band_gap_eV": {"r²SCAN": 0.77, "HSE06": 1.14, "PBEsol": 0.47}, "gap_under_pressure_meV_per_GPa": {"r²SCAN": -17.7, "HSE06": -17.8, "PBEsol": -18.8}}, "lowest_form": {"charge": 2, "net_spin_μB": 3, "structure_in_r²SCAN": {"point_group_within_0.04_Å": "-43m", "in_words": "One V lies between the sites, with 4 Si at 2.46 Å and 6 Si at 2.75 to 2.76 Å. The largest moments, in μB, are 2.04 on V.", "nearest_atoms_Å": ["V 0.00 0.00 0.00", "Si 1.42 1.42 1.42", "Si -1.42 1.42 -1.42", "Si -1.42 -1.42 1.42", "Si 1.42 -1.42 -1.42", "Si 0.00 0.00 -2.76", "Si 0.00 -2.76 0.00", "Si 2.76 0.00 0.00", "Si -2.75 0.00 0.00", "Si 0.00 2.76 0.00", "Si 0.00 0.00 2.76"]}, "Bader_charges_and_volumes_in_r²SCAN": "V +0.99 e and 11.4 Å³", "elastic_dipole_eV": {"r²SCAN": [4.6, 4.6, 4.6, 0.0, 0.0, 0.0], "HSE06": [5.2, 5.2, 5.2, 0.0, 0.0, 0.0], "PBEsol": [3.0, 3.0, 3.0, 0.0, 0.0, 0.0]}, "relaxation_volume_Å3": {"r²SCAN": 7.7, "HSE06": 8.6, "PBEsol": 5.2}, "relaxation_volume_with_the_Fermi_level_at_the_conduction_band_Å3": {"r²SCAN": 2.0, "HSE06": 2.9, "PBEsol": -0.9}}, "saddle": {"charge": 2, "net_spin_μB": 3, "structure_in_r²SCAN": {"point_group_within_0.04_Å": "2/m", "in_words": "One V lies between the sites, with 6 Si at 2.40 to 2.45 Å. The largest moments, in μB, are 2.12 on V, 0.11 on Si, 0.11 on Si and 0.11 on Si.", "nearest_atoms_Å": ["V 0.00 0.00 0.00", "Si 0.71 -2.17 0.71", "Si -0.71 2.17 -0.71", "Si -0.79 -0.69 2.21", "Si 0.79 0.69 -2.21", "Si 2.21 -0.69 -0.79", "Si -2.21 0.69 0.79"]}, "Bader_charges_and_volumes_in_r²SCAN": "V +0.93 e and 12.1 Å³", "elastic_dipole_eV": {"r²SCAN": [9.2, 10.1, 9.2, -1.1, -2.0, -1.1], "HSE06": [9.6, 10.5, 9.6, -1.2, -2.3, -1.2], "PBEsol": [8.0, 8.4, 8.0, -1.0, -1.4, -1.0]}, "relaxation_volume_Å3": {"r²SCAN": 15.7, "HSE06": 16.2, "PBEsol": 13.9}, "relaxation_volume_with_the_Fermi_level_at_the_conduction_band_Å3": {"r²SCAN": 10.0, "HSE06": 10.5, "PBEsol": 7.9}}, "hop": {"largest_moves_between_its_ends": "V by (1.4, 1.4, 1.4) Å", "barrier_eV": {"r²SCAN": 1.59, "HSE06": 1.56, "PBEsol": 1.66}, "migration_dipole_eV": {"r²SCAN": [4.5, 5.4, 4.5, -1.1, -2.0, -1.1], "HSE06": [4.3, 5.2, 4.3, -1.2, -2.3, -1.2], "PBEsol": [5.0, 5.3, 5.0, -1.0, -1.4, -1.0]}, "migration_volume_Å3": {"r²SCAN": 8.0, "HSE06": 7.6, "PBEsol": 8.8}, "slopes_of_the_barrier": {"meV_per_%_of_biaxial_strain": {"(0 0 1), (1 0 0)": {"r²SCAN": -67, "HSE06": -64, "PBEsol": -64}, "(0 1 0)": {"r²SCAN": -51, "HSE06": -48, "PBEsol": -58}}, "meV_per_%_of_strain_under_uniaxial_stress": {"[1 1 0], [0 1 1]": {"r²SCAN": -20, "HSE06": -17, "PBEsol": -19}, "[1 -1 0], [0 1 -1]": {"r²SCAN": -42, "HSE06": -43, "PBEsol": -41}, "[1 0 -1]": {"r²SCAN": -45, "HSE06": -47, "PBEsol": -42}, "[1 0 1]": {"r²SCAN": -3, "HSE06": 2, "PBEsol": -12}}}, "classical_rates_with_an_assumed_prefactor_of_1e13_per_s": {"at_400_°C": {"log10_of_hops_per_s": {"r²SCAN": 1.1, "HSE06": 1.3, "PBEsol": 0.6}, "factor_at_1_GPa_of_pressure": {"r²SCAN": 0.42, "HSE06": 0.44, "PBEsol": 0.39}, "range_of_the_methods_in_decades": 0.7}, "at_1000_°C": {"log10_of_hops_per_s": {"r²SCAN": 6.7, "HSE06": 6.8, "PBEsol": 6.4}, "factor_at_1_GPa_of_pressure": {"r²SCAN": 0.63, "HSE06": 0.65, "PBEsol": 0.61}, "range_of_the_methods_in_decades": 0.4}}}, "agreement_of_the_methods": "Each of the defect's volumes and slopes has 3 methods. Of the 11 that aren't close to zero, they differ on the sign of 2 (the volume of the lowest form at the conduction band and the uniaxial slope for the barrier on [1 0 1]), and their range is a median 16% of the largest size.", "series_in_r²SCAN": {"hydrostatic_pressure": {"volume_change_%": [-1.5, 0.0, 1.5], "pressure_GPa": [1.5, 0.0, -1.4], "lowest_form": {"mean_distance_from_V_to_its_10_nearest_Si_Å": [2.627, 2.639, 2.652]}, "saddle": {"mean_distance_from_V_to_its_6_nearest_Si_Å": [2.419, 2.429, 2.439]}, "barrier_eV": [1.66, 1.587, 1.515]}, "biaxial_strain_on_(0 0 1)_unless_another_is_named": {"strain_%": [-2.0, -1.0, 0.0, 1.0, 2.0], "stress_GPa": [-3.91, -1.9, 0.0, 1.78, 3.46], "volume_change_per_unit_strain": 1.27, "lowest_form": {"mean_distance_from_V_to_its_10_nearest_Si_Å": [2.618, 2.629, 2.639, 2.65, 2.661]}, "saddle": {"plane": ["(0 1 0)", "(0 1 0)", null, "(0 0 1)", "(0 0 1)"], "mean_distance_from_V_to_its_6_nearest_Si_Å": [2.412, 2.42, 2.429, 2.438, 2.446]}, "barrier_eV": [1.664, 1.632, 1.587, 1.515, 1.434]}, "uniaxial_stress_along_[1 1 0]_unless_another_is_named": {"strain_%": [-1.0, 0.0, 1.0], "stress_GPa": [-1.76, 0.0, 1.69], "volume_change_per_unit_strain": 0.59, "lowest_form": {"mean_distance_from_V_to_its_10_nearest_Si_Å": [2.634, 2.639, 2.644]}, "saddle": {"direction": ["[1 0 1]", null, "[1 0 -1]"], "mean_distance_from_V_to_its_6_nearest_Si_Å": [2.428, 2.429, 2.437]}, "barrier_eV": [1.587, 1.587, 1.54]}}, "run_times": ["r²SCAN relaxation and search for lower states of the perfect supercell, in the DFT code (256 atoms): 158 s on 16 vCPUs (AMD EPYC).", "r²SCAN relaxation and search for lower states, in the DFT code (257 atoms): 223 s on 16 vCPUs (AMD EPYC).", "r²SCAN relaxations and searches for lower states under strain of the perfect supercell, in the DFT code, 6 runs (256 atoms): 170 to 340 s each on 16 vCPUs (AMD EPYC).", "r²SCAN relaxations and searches for lower states under strain, in the DFT code (257 atoms): 2,224 s on 16 vCPUs (AMD EPYC).", "r²SCAN saddle search and search for lower states, in the DFT code (257 atoms): 2,460 s on 16 vCPUs (AMD EPYC).", "r²SCAN saddle searches and searches for lower states under strain, in the DFT code (257 atoms): 2,985 s on 16 vCPUs (AMD EPYC).", "HSE06 relaxation and search for lower states of the perfect supercell, in the DFT code (256 atoms): 30 s on one H200.", "HSE06 relaxation and search for lower states, in the DFT code (257 atoms): 41 s on one H200.", "HSE06 saddle search and search for lower states, in the DFT code (257 atoms): 62 s on one H200.", "PBEsol relaxation and search for lower states of the perfect supercell, in the DFT code (256 atoms): 60 s on 16 vCPUs (AMD EPYC).", "PBEsol relaxation and search for lower states, in the DFT code (257 atoms): 209 s on 16 vCPUs (AMD EPYC).", "PBEsol saddle search and search for lower states, in the DFT code (257 atoms): 251 s on 16 vCPUs (AMD EPYC)."]}